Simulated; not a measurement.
{"formula": "Cu2GeS3", "space_group": "P31m", "property": "band gap", "method": {"name": "HSE06, without phonons or spin–orbit coupling", "program": "dft", "known_error": "In our tests HSE06 closed several narrow gaps, of up to 0.3 eV, and an optical one of 0.75 eV. A zero can also be false where the real crystal has a lower symmetry."}, "notes": ["The calculation keeps the crystal's symmetry, so it could miss a gap that needs orbitals or charges to order, or atoms to pair."], "values": {"band_gap_eV": 0.0}, "measured": ["Measured on Cu2GeS3 (Cc): band gap 1.59 eV (exciton photoluminescence).", "Measured on Cu2GeS3 (Cc): band gap 1.65 eV (powder, 295 K, quantum-efficiency edge)."], "structure": {"cell": {"a": 6.454, "c": 6.15}, "sites": [["Cu", "1a", 0, 0, 0], ["Cu", "3c", 0.3291, 0, 0.4751], ["Ge", "2b", "1/3", "2/3", 0.0037], ["S", "1a", 0, 0, 0.3648], ["S", "2b", "1/3", "2/3", 0.3609], ["S", "3c", 0.3343, 0, 0.8456]], "relaxed_in": "r²SCAN", "starting_structure": "a calculated one from the Open Quantum Materials Database"}, "ground_state": {"method": "r²SCAN", "program": "dft", "energy_above_hull_meV_per_atom": 114, "band_gap_eV": 0.0, "magnetic_order": "none"}, "notes_on_the_results": {"notes": ["The remaining notes are on the crystal's structure and ground state.", "Another structure of this formula, one from the Materials Project in space group Cc, lies 105 meV per atom below the crystal."]}, "run_times": {"this_property": ["HSE06 single point with band energies (12 atoms, 81 k-points, bands at 9 k-points): 72 s on 16 vCPUs (AMD EPYC).", "HSE06 single point (12 atoms, 81 k-points): 22 s on 16 vCPUs (AMD EPYC).", "Together these used 25 vCPU-minutes."]}}